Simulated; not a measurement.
{"formula": "Ni4CuZn3", "space_group": "R-3m", "property": "optical response and colour of a metal", "method": {"name": "r²SCAN", "program": "dft", "known_error": "In our tests on 21 metals, its reflectance near 633 nm missed the measured one by 4 percentage points in the median, but by 19 to 28 in copper, TiN and AuAl₂, and in an earlier test by 38 in VN."}, "notes": ["The spectrum is that of independent particles, without local fields or spin–orbit coupling. The free electrons' damping isn't calculated, but taken as 0.1 eV. The transitions between bands are smeared by 0.1 eV, and their lifetimes, which would smooth peaks and dips, are left out.", "A reflectance is a flat surface's at normal incidence, and the colour is that of its mirror reflection in daylight. They and ε are means over polarisations. The film is free-standing and has that mean ε, and the sunlight is AM1.5G. The sphere is far smaller than the wavelength, and a value for a range is a mean over photon energy. The dip is the lowest clear local minimum from 390 to 750 nm, and its place is only rough.", "The lowest plasmon is taken as the first energy at which ε₁ rises through zero with an ε₂ under 2, or under 5 if that zero is sharp. The strongest peak of energy loss can lie far higher. Over 8 eV ε₁ often grazes zero, so the plasmon can be many eV wide, and another zero could have counted. Its energy hasn't been tested against measurement."], "values": {"unscreened_plasma_energy_of_free_electrons_eV": 5.28, "polarisation_of_plasmon_and_onset": "none, as they are those of the mean ε", "lowest_plasmon_eV": 14.15, "interband_onset_eV": null, "reflectance_percent": {"450 nm": 44, "550 nm": 58, "633 nm": 63, "650 nm": 64}, "permittivity_at_633_nm": {"ε1": -8.9, "ε2": 15}, "dip_in_reflectance": {"wavelength_nm": 410, "reflectance_percent": 36}, "interband_ε2": {"0.5 eV": 48, "0.75 eV": 36, "1 eV": 26, "1.25 eV": 31, "1.5 eV": 25, "2 eV": 14, "3 eV": 7.8, "5 eV": 8.0}, "plasmonic_quality_−ε1/ε2_at_633_nm": 0.58, "colour_CIELAB": {"L*": 81, "a*": -1, "b*": 14, "C*": 14}, "sunlight_absorbed_by_an_opaque_piece_percent": 37, "daylight_through_a_10_nm_film_percent": 33, "width_of_hyperbolic_range_eV": 0.0, "absorption_of_a_small_sphere_in_water_um2_per_um3": {"400 to 700 nm": 24, "700 to 1350 nm": 5.0}, "mean_interband_ε2_from_800_to_2500_nm": 32}, "structure": {"cell": {"a": 4.006, "c": 19.636}, "sites": [["Ni", "6c", 0, 0, 0.1253], ["Ni", "6c", 0, 0, 0.3754], ["Cu", "3a", 0, 0, 0], ["Zn", "3b", 0, 0, 0.5], ["Zn", "6c", 0, 0, 0.2518]], "relaxed_in": "r²SCAN", "starting_structure": "a calculated one from the Alexandria database"}, "ground_state": {"method": "r²SCAN", "program": "dft", "energy_above_hull_meV_per_atom": 15, "magnetic_order": "none"}, "notes_on_the_results": {"notes": ["The mean ε₁ first rises through zero at 2.92 eV, but with an ε₂ of 7.6 that is too damped to count as a plasmon. The lowest zero that is sharp, or has little loss, is the plasmon at 14.15 eV.", "Up to 8 eV, the mean ε₂ of the transitions between bands has a local peak of 10 at 4.0 eV. It is already over 1 at 0.3 eV, the lowest energy that is looked at, so no onset is given. A clear window, in which it stays under 1 just above the plasmon, is looked for only where the plasmon lies under 5 eV.", "Between 0.5 and 5 eV, a small sphere of it in water absorbs with its most prominent peak at 2.79 eV, where its cross-section for each volume is 36 μm² per μm³ and ε is −1.4 + 7.6i. By 5 eV that cross-section has risen further, to 62. The sphere's plasmon needs ε₁ near −3.5 and a small ε₂.", "From 6.98 eV to 7.22 eV, ε₁ is negative for one polarisation and positive for another, and that is the widest of several such stretches. But to count as hyperbolic it has to be larger in size than ε₂ in both, and no such range is 0.05 eV wide. Within that stretch it comes nearest at 7.12 eV, where ε is 0.06 + 5.0i across c and −0.10 + 5.0i along c."]}, "run_times": {"this_property": ["r²SCAN single point with independent-particle optics (8 atoms, 864 k-points, 117 bands, k·p interpolation between the k-points): 2.2 min on 4 vCPUs (Intel Xeon)."]}}